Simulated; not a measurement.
{"formula": "La4Ga2O9", "space_group": "P2_1/c", "property": "surface energy and band edges", "of": {"face": "(2 0 -1)", "termination": "GaO2, with La4O5 at 0.25 Å beneath it as cut"}, "method": {"name": "r²SCAN on a slab", "program": "dft", "known_error": "In our r²SCAN tests on ten faces, ionisation energies were 0.8 eV too low on average and up to 1.7 (MgO and ZnO), and seven faces' affinities 0.4 eV off on average and up to 1.2; the surface energy is untested."}, "notes": ["Those differ slightly, which adds to the error of any difference between the runs, and can by itself fail a check.", "The band edges are the crystal's own, and leave out the face's states in the gap.", "The cut breaks 13.0 La–O (2.35 to 2.85 Å) and 1.6 Ga–O (1.86 to 1.87 Å) bonds per nm², for the two new faces together.", "The slab is bare and stoichiometric. A learned potential (PET-OMat) chose its cut and starting positions, from which r²SCAN relaxed it, with its middle held. A reconstruction may have been missed.", "The remaining notes are on the crystal's structure and ground state.", "The gap in r²SCAN is typically 20 to 30% too narrow, by our tests."], "caution": "Some of these results are doubtful; see the notes after them.", "structure": {"cell": {"a": 7.985, "b": 11.212, "c": 11.615, "beta": 109.49}, "sites": [["La", "4e", 0.0222, 0.0982, 0.2867], ["La", "4e", 0.1665, 0.6233, 0.5734], ["La", "4e", 0.336, 0.1242, 0.915], ["La", "4e", 0.4745, 0.5847, 0.1915], ["Ga", "4e", 0.1537, 0.1894, 0.6185], ["Ga", "4e", 0.2787, 0.6922, 0.8704], ["O", "4e", 0.0707, 0.0094, 0.8992], ["O", "4e", 0.0659, 0.7479, 0.883], ["O", "4e", 0.1369, 0.2281, 0.4626], ["O", "4e", 0.2039, 0.037, 0.6776], ["O", "4e", 0.2675, 0.7194, 0.2333], ["O", "4e", 0.2769, 0.5365, 0.8237], ["O", "4e", 0.285, 0.2182, 0.2487], ["O", "4e", 0.4246, 0.0017, 0.105], ["O", "4e", 0.4234, 0.7329, 0.0222]], "relaxed_in": "r²SCAN", "starting_structure": "a measured one from the Crystallography Open Database", "slab": {"atoms": 300, "thickness_A": 20.0, "surface_cell": {"a": 11.21, "b": 21.9, "gamma": 90.0}}}, "values": {"surface_energy_J_per_m2": 1.0, "ionisation_energy_eV": 5.39, "electron_affinity_eV": 1.05, "gap_at_face_eV": 3.52, "filled_surface_states_above_valence_top_eV": 0.46, "empty_surface_states_below_conduction_bottom_eV": 0.36, "tensile_surface_stress_averaged_over_directions_N_per_m": 0.3, "outer_atoms_move_out_from_slab_middle_A": {"O": -0.16, "Ga": {"least": -0.51, "greatest": -0.39}}}, "ground_state": {"method": "r²SCAN", "program": "dft", "energy_above_hull_meV_per_atom": 0, "magnetic_order": "none"}, "notes_on_the_results": {"notes": ["Relaxing moves O atoms by up to 1.4 Å, so the values are of a face that has rearranged, and may no longer end as it was cut.", "The lowest of the face's empty states lies only 1.41 eV under the vacuum level, and so may reach well outside the face.", "A calculation of the band edges in HSE06 failed."]}, "run_times": {"this_property": ["The learned potential PET-OMat, first guess at the structure, which DFT may not use (60 atoms): 15 s on 4 vCPUs (AMD EPYC).", "The learned potential PET-OMat, screening and relaxations of candidate slabs, 5 runs: from 13 s (at most 128 atoms) to 20 min (at most 200 atoms, 5 faces) on 16 vCPUs (AMD EPYC), summing to 51 min.", "r²SCAN relaxation in a fixed cell, 8 runs (cell with vacuum): from 65 s (60 atoms, 6 k-points, 7 steps) to 9.3 min (300 atoms, 2 k-points, 6 steps) on 16 vCPUs (AMD EPYC), summing to 25 min.", "r²SCAN single point, 15 runs: from 14 s (60 atoms, 18 k-points) to 5.3 min (300 atoms, 2 k-points, cell with vacuum) on 16 vCPUs (AMD EPYC), summing to 23 min.", "r²SCAN single point with band energies, 6 runs: from 11 s (60 atoms, 6 k-points, bands at 1 k-point) to 12 min (300 atoms, 2 k-points, bands at 10 k-points, cell with vacuum) on 16 vCPUs (AMD EPYC), summing to 32 min.", "HSE06 single point (60 atoms, 6 k-points): 38 s on 32 vCPUs (AMD EPYC).", "HSE06 single point, out of memory (180 atoms, 2 k-points, cell with vacuum): 96 s on 16 vCPUs (AMD EPYC).", "HSE06 single point, 2 runs (120 atoms, 2 k-points, cell with vacuum): 82 min to 2.9 h each on 32 vCPUs.", "HSE06 single point (60 atoms, 4 k-points, cell with vacuum): 68 min on 16 vCPUs (AMD EPYC).", "Together these used 189 vCPU-hours.", "These runs were for 4 cuts of its faces together."]}}